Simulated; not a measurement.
{"formula": "ScCr2B4", "space_group": "Immm", "property": "magnetocrystalline anisotropy and orbital moments", "method": {"name": "r²SCAN with spin–orbit coupling, in the projected form, by second variation, summed by tetrahedra", "program": "dft", "known_error": "On 20 ferromagnetic metals in our tests, given their measured structures and orders, it had the measured easy direction for 16 and the anisotropy constant within a factor of two for 10, but another order can reverse its sign. r²SCAN has no unique form for spins that can tilt. On 60 random magnets with small cells, in the DFT code but with smearing, older PAW data and coarser k-meshes, the spin–orbit part in its multicollinear form, which we trust less, differed from the projected form's by a median of 21%, and had the other sign for 6. In the projected form, second variation came within 10% of self-consistent runs for 56 of the 58 of those that had both."}, "notes": ["In the calculated order, spins are opposed in half of the Cr–Cr pairs at 2.79 Å and in all at 3.02 Å. The real crystal's pattern can be another.", "The anisotropy is for 0 K, and includes the dipolar energy. We haven't tested the orbital moments against measurements.", "An element's sites are numbered as they come in the structure.", "The remaining notes are on the crystal's structure and ground state.", "r²SCAN puts the magnetic metals Cr, Fe and Co too low in energy beside many of their compounds, so one that has been made can seem unstable, most of all where that element is among its competing phases.", "r²SCAN can give a metal moments that are too large, or that the real one lacks, and can choose the wrong order."], "caution": "The crystal's structure or ground state is in some doubt; see the notes after the results.", "structure": {"cell": {"a": 3.018, "b": 3.302, "c": 13.194}, "sites": [["Sc", "2a", 0, 0, 0], ["Cr", "4j", 0.5, 0, 0.1866], ["B", "4i", 0, 0, 0.4283], ["B", "4j", 0.5, 0, 0.3581]], "relaxed_in": "r²SCAN", "starting_structure": "a calculated one from the Alexandria database"}, "values": {"anisotropy_constant_MJ_per_m3": 0.23, "anisotropy_energy_meV_per_magnetic_atom": 0.047, "easy_axis": "[1 0.92 0]", "hard_axis": "[1 −0.91 0]", "direction_is_clear_of_the_k_point_error": true, "orbital_moments_μB": {"spins along [1 0.92 0]": {"Cr": -0.013}, "spins along c": {"Cr": -0.013}}}, "ground_state": {"method": "r²SCAN", "program": "dft", "energy_above_hull_meV_per_atom": 76, "magnetic_order": "antiferromagnetic"}, "notes_on_the_results": {"notes": ["Spin–orbit coupling is added to the collinear state by second variation. In r²SCAN the spin moments within atomic spheres are Cr ±2.11, B2 ±0.03 μB.", "The easiest direction is [1 0.92 0]. Spins along c cost 0.047 meV per magnetic atom more, and along [1 −0.91 0], the hardest, 0.226. The barrier between the first two is K = 0.227 MJ/m³, to within about 0.009 from the k-points and how they are summed. The order has less symmetry than the crystal, and this is for the domain whose spins are reversed by the shortest step along [1 −1 1] and kept by that along [111].", "In meV per magnetic atom, the energy along c less that along [1 0.92 0] is made of +0.041 from spin–orbit coupling in second variation with smearing, +0.003 from removing the smearing and +0.003 from the dipolar fields between the atoms (without a sample's shape). Half the change in each element's spin–orbit energy is Sc +0.003, Cr +0.037, B +0.000. That splits what two elements cause together equally between them, and would add up to the first part if second order were exact.", "Orbital moments are means over a site's atoms, projected on orthogonalised (Löwdin) atomic orbitals, in second variation, and positive where parallel to the atom's spin.", "The dipolar part is summed over the spin density of the run without spin–orbit coupling. It leaves out each atom's field on itself, taking an atom to be all the points that lie nearest to it. With touching spheres as the atoms, it would be +0.005 meV per magnetic atom, in place of +0.003.", "In its projected form, r²SCAN sees the spin density only along the direction that is being tested, so a tilt of the spins away from that direction has no exchange field.", "The finest k-mesh has 2,304 points. The directions' energies are summed on it by tetrahedra, which have no smearing but converge more slowly with the k-mesh. The density, the spin and orbital moments and the elements' shares have a Gaussian smearing of 0.1 eV. The PAW data and the cutoff, of 528 eV, are the defaults of the DFT code.", "The remaining notes are on the crystal's structure and ground state.", "In its magnetic order, a distortion strains the crystal by up to 0.6%, which is averaged out in the structure that is given."]}, "run_times": {"this_property": ["r²SCAN single point (14 atoms, 288 k-points, spin-polarised): 38 s on 4 vCPUs (Intel Xeon).", "NumPy and SciPy, dipolar sum over the spin density: 8 s on 4 vCPUs (Intel Xeon).", "r²SCAN single point with force-theorem magnetic anisotropy, continued from the converged state (14 atoms, 288 k-points, 2,304-point k-mesh for the non-self-consistent bands, spin-polarised): 6.9 min on 4 vCPUs (Intel Xeon).", "Together these used 31 vCPU-minutes."]}}